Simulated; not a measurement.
{"formula": "Ti2Mn2Ir2AlSi", "space_group": "P-4m2", "property": "electric field gradients and quadrupole couplings", "method": {"name": "r²SCAN", "program": "dft", "known_error": "These runs use the DFT code's usual PAW data, as the ground state did."}, "notes": ["The gradients are for atoms at rest. Vzz is the tensor's principal value of largest size. A coupling is the size of eQVzz/h, for the isotope's tabulated quadrupole moment Q (Stone, IAEA, INDC(NDS)-0833, 2021). A site's number counts its element's sites in the structure's order.", "Spin–orbit coupling is left out, which can move the gradients at and beside Ir. In our tests it moved some heavy elements' by next to nothing, and Bi's in Bi₂Se₃ by over half.", "The remaining notes are on the crystal's structure and ground state.", "r²SCAN can give a metal moments that are too large, or that the real one lacks, and can choose the wrong order."], "caution": "Some of these results are doubtful; see the notes after them.", "values": {"sites": {"Ti1": {"Vzz_1e21_V_per_m2": 1.89, "asymmetry": 0.12, "isotope": "49Ti", "quadrupole_coupling_size_MHz": 11.3, "highest_NQR_line_MHz": 2.42}, "Ti2": {"Vzz_1e21_V_per_m2": 2.2, "asymmetry": 0.84, "isotope": "49Ti", "quadrupole_coupling_size_MHz": 13.1, "highest_NQR_line_MHz": 2.6}, "Mn": {"Vzz_1e21_V_per_m2": 6.3, "asymmetry": 0.19, "isotope": "55Mn", "quadrupole_coupling_size_MHz": 50.3, "highest_NQR_line_MHz": 15.0}, "Ir": {"Vzz_1e21_V_per_m2": 7.15, "asymmetry": 0.24, "isotope": "191Ir", "quadrupole_coupling_size_MHz": 141, "highest_NQR_line_MHz": 71.2}, "Al": {"Vzz_1e21_V_per_m2": 0.21, "asymmetry": 0.83, "isotope": "27Al", "quadrupole_coupling_size_MHz": 0.738, "highest_NQR_line_MHz": 0.201}, "Si": {"Vzz_1e21_V_per_m2": -0.19, "asymmetry": 0.06}}}, "structure": {"cell": {"a": 4.196, "c": 5.98}, "sites": [["Ti", "1a", 0, 0, 0], ["Ti", "1c", 0.5, 0.5, 0.5], ["Mn", "2g", 0, 0.5, 0.2554], ["Ir", "2g", 0, 0.5, 0.7463], ["Al", "1b", 0.5, 0.5, 0], ["Si", "1d", 0, 0, 0.5]], "relaxed_in": "r²SCAN", "starting_structure": "a calculated one from the Open Quantum Materials Database"}, "ground_state": {"method": "r²SCAN", "program": "dft", "energy_above_hull_meV_per_atom": 67, "magnetic_order": "ferromagnetic"}, "notes_on_the_results": {"notes": ["By Löwdin's projections in the DFT code, Ir's d orbitals hold 8.05 electrons, and dxy + dx²−y² − (dxz + dyz)/2 − dz² is 0.00, with z along the axis of Vzz. These counts move charge from anions to cations, so they compare only between sites with like neighbours, and to about 0.03 electron. A positive imbalance makes Vzz more positive, but uneven p orbitals, which aren't counted, often outweigh it.", "The gradient at Ir is less sure than the known error says.", "At Ti1, Ti2, Mn, Al and Si, a coarser mesh of k-points may change the gradient by up to a quarter, or by 0.04 × 10²¹ V/m² where it is small.", "The gradients are those of the magnetic state, whose order, uneven filling of the orbitals or slight distortion can give a site a gradient or an asymmetry that the structure's symmetry forbids. Where it makes a site's atoms differ, the largest is given. Vzz runs from +5.99 to +7.15 at Ir, from +1.76 to +1.89 at Ti1, from +0.93 to +6.30 at Mn and from −0.19 to +0.07 at Si. An NQR line leaves out the hyperfine field of that order, which would split it.", "Where the asymmetry is near 1, Vzz's sign and axis say little.", "The remaining notes are on the crystal's structure and ground state.", "In its magnetic order, a distortion strains the crystal by up to 0.2% and shifts atoms by up to 0.08 Å, which is averaged out in the structure that is given."]}, "run_times": {"this_property": ["r²SCAN single point with electric field gradients (16 atoms, 960 k-points, spin-polarised): 3.1 min on 16 vCPUs (Intel Xeon).", "r²SCAN single point with electric field gradients on a coarser k-mesh as a check (16 atoms, 432 k-points, spin-polarised): 3.2 min on 4 vCPUs (Intel Xeon).", "r²SCAN single point (16 atoms, 432 k-points, spin-polarised): 2.0 min on 16 vCPUs (AMD EPYC).", "Together these used 94 vCPU-minutes."]}}